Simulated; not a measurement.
{"formula": "NaNbCl6", "space_group": "P2_1/c", "property": "Bader charges", "method": {"name": "r²SCAN+rVV10, with Bader's analysis of the density", "program": "our DFT code", "known_error": "In our tests on over 100 crystals, our DFT code's and VASP's mean charges of an element differed by 0.01 e in the median, and by about 0.3 e at most, in perchlorates, where our DFT code's match a calculation with all the electrons."}, "notes": ["Sites are numbered by element in the order of the structure's list, and are given only where an element's atoms differ by 0.05 e or more.", "A Bader charge is not an oxidation state: in a salt it's usually smaller, and in an alloy it also counts how the atoms share the space.", "Our own script averages the atoms' charges, and gives any maximum of the density on a bond between two like atoms of a non-metal or metalloid to those atoms.", "The remaining notes are on the crystal's structure and ground state.", "The gap of a halide in r²SCAN+rVV10 is typically 25 to 35% too narrow, by our tests."], "structure": {"cell": {"a": 6.308, "b": 6.79, "c": 18.73, "beta": 91.15}, "sites": [["Na", "4e", 0.2033, 0.1878, 0.2527], ["Nb", "4e", 0.2592, 0.7145, 0.6129], ["Cl", "4e", 0.0506, 0.0345, 0.8461], ["Cl", "4e", 0.0816, 0.0097, 0.654], ["Cl", "4e", 0.1056, 0.7472, 0.0028], ["Cl", "4e", 0.3835, 0.6826, 0.7391], ["Cl", "4e", 0.4146, 0.0852, 0.0889], ["Cl", "4e", 0.4409, 0.1052, 0.4107]], "relaxed_in": "r²SCAN+rVV10", "starting_structure": "a measured one from the Crystallography Open Database"}, "values": {"mean_charges_e": {"Na": 0.89, "Nb": 2.45, "Cl": -0.56}, "charges_of_unlike_sites_e": {"Cl1": -0.63, "Cl2": -0.63, "Cl3": -0.44, "Cl4": -0.67, "Cl5": -0.49, "Cl6": -0.49}, "mean_basin_volumes_Å3": {"Na": 9.2, "Nb": 10.8, "Cl": 30.0}}, "ground_state": {"method": "r²SCAN+rVV10", "program": "our DFT code", "energy_above_hull_meV_per_atom": 0, "magnetic_order": "none"}, "run_times": {"this_property": ["Our DFT code, r²SCAN+rVV10 single point with Bader charges (32 atoms, 50 k-points): 34 s on 16 vCPUs (AMD EPYC)."]}}